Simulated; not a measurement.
{"formula": "Nb2Co2Au", "space_group": "P4/mbm", "property": "magnetic ordering temperature, exchange couplings and magnons", "method": {"name": "r²SCAN linear response, with a classical Monte Carlo", "program": "The DFT code and UppASD 6.0.2"}, "notes": ["The spins are turned slightly, with all the electrons free to relax, and the energy is mapped on E = −Σ J e·e over pairs of unit vectors, so a positive J favours parallel spins.", "The model leaves out anisotropy, which can hold a collinear order against a small gain.", "The Curie–Weiss temperature is much rougher than an ordering temperature, and can have the wrong sign where couplings compete.", "A coupling's neighbours are the number of such pairs that an atom of its first site has, on average.", "The values leave out spin–orbit coupling.", "The remaining notes are on the crystal's structure and ground state.", "r²SCAN puts the magnetic metals Cr, Fe and Co too low in energy beside many of their compounds, so one that has been made can seem unstable, most of all where that element is among its competing phases.", "r²SCAN can give a metal moments that are too large, or that the real one lacks, and can choose the wrong order."], "caution": "Some of these results are doubtful; see the notes after them.", "structure": {"cell": {"a": 6.973, "c": 3.033}, "sites": [["Nb", "4g", 0.1679, 0.6679, 0], ["Co", "4h", 0.3693, 0.8693, 0.5], ["Au", "2b", 0, 0, 0.5]], "relaxed_in": "r²SCAN", "starting_structure": "a calculated one from the Open Quantum Materials Database"}, "values": {"neel_temperature_K": null, "mean_field_temperature_K": null, "curie_weiss_temperature_K": -85, "model_keeps_the_order": false, "magnon_bandwidth_meV": null, "mean_spins_with_what_they_induce_μB": {"Co": 0.86}, "chief_couplings": [{"pair": "Co–Co", "distance_Å": 2.58, "neighbours": 1, "spins": "parallel", "J_meV": -9.1}, {"pair": "Co–Co", "distance_Å": 3.03, "neighbours": 2, "spins": "parallel", "J_meV": 13.2}, {"pair": "Co–Co", "distance_Å": 3.86, "neighbours": 4, "spins": "opposed", "J_meV": -7.1}, {"pair": "Co–Co", "distance_Å": 3.98, "neighbours": 2, "spins": "parallel", "J_meV": -2.2}, {"pair": "Co–Co", "distance_Å": 4.91, "neighbours": 8, "spins": "opposed", "J_meV": -5.3}, {"pair": "Co–Co", "distance_Å": 5.46, "neighbours": 2, "spins": "parallel", "J_meV": 2.4}, {"pair": "Co–Co", "distance_Å": 6.07, "neighbours": 2, "spins": "parallel", "J_meV": 10.7}]}, "ground_state": {"method": "r²SCAN", "program": "dft", "energy_above_hull_meV_per_atom": 12, "magnetic_order": "antiferromagnetic"}, "notes_on_the_results": {"notes": ["In this calculation it is a metal.", "All of one atom's couplings add up to: Co +101 meV. In such a sum each counts as positive where it favours this order. The model fades them out between 12 and 24 Å, and each sum is of the faded ones, though the chief couplings are given whole. In the model, parallel spins lie 61 meV per spin above this order, with the structure held.", "Cooled in UppASD, the model ends in a spiral or canted state, 0.52 meV per spin below this order. That gain is 1.0% of the cooled state's energy. In that state the Co–Co pairs at 2.58 Å that are parallel in this order have a mean cosine of +0.52, and the Co–Co pairs at 4.91 Å that are opposed in this order have a mean cosine of −0.86.", "In a classical Monte Carlo (UppASD) the cooled state orders at 253 K, against 393 K in mean field. Since that state isn't the collinear order that was calculated, neither of its temperatures is given as a value. Couplings from small turns may not hold so far from the calculated order, so they suggest only that turning some spins would lower it. Moments this small change their size as they turn, which the model leaves out, so the temperatures may be wrong by a factor of two or more.", "The response is on a k-mesh of 784 points, with a smearing of 0.1 eV.", "A metal's distant couplings converge slowly. In our test on 142 metals of up to 16 atoms, by the force theorem, a k-mesh 1.5 times as fine, with the couplings faded out by 36 Å, changed the mean-field temperature by a median 1%. It changed those stiffnesses and magnon speeds that we would give as values by a median 3%, and one in ten by over 14%, and it reversed the order's stability against small turns in 9 of the metals."]}, "run_times": {"this_property": ["r²SCAN single point (10 atoms, 108 k-points, spin-polarised, light settings): 15 s on 4 vCPUs (AMD EPYC).", "r²SCAN single point with exchange couplings (10 atoms, 784 k-points, spin-polarised): 16 min on 16 vCPUs (Intel Xeon).", "UppASD, classical Heisenberg Monte Carlo temperature scan with the model's ground state (4 spins and 3,130 couplings per cell, supercells of some thousands of spins): 5.8 min on 4 vCPUs (AMD EPYC).", "Together these used 4.8 vCPU-hours."]}}